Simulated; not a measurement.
{"formula": "CaMg5Se6", "space_group": "C2/m", "property": "Seebeck coefficient against doping and temperature", "of": {"carriers": "holes"}, "method": {"name": "Boltzmann equation at a constant relaxation time, on r²SCAN's bands with spin–orbit coupling", "program": "The DFT code and BoltzTraP2 26.3.1", "known_error": "In our only tests with gaps over 1 eV in r²SCAN, on three oxides and TiCoSb, whose gaps reach 2.2 eV, it fell short of all 14 measured coefficients, typically by a third."}, "notes": ["BoltzTraP2 interpolated the bands from 351 k-points that symmetry leaves distinct, and misses further points near the edges by about 2 meV.", "Each mass is that of one parabolic band with as many holes and the same conductivity or Seebeck coefficient.", "The values without an axis are for grains of all orientations side by side. In so low a symmetry the axes are the conductivity's principal ones, which are found anew at each doping and temperature.", "While one sign of carrier conducts, the coefficient depends on how the relaxation time changes with energy, and not on its length. The second set of values has scattering in proportion to the density of states, which in doped crystals missed measurements by more, nearly always falling short, and sometimes had the wrong sign.", "Doping only moves the Fermi level in the static crystal's bands, which is crude at 10²¹ per cm³. Phonon drag and polarons are left out, and whether the crystal can be so doped or so heated isn't calculated.", "The remaining notes are on the crystal's structure and ground state.", "The gap in r²SCAN is typically 20 to 30% too narrow, by our tests."], "caution": "Some of these results are doubtful; see the notes after them.", "structure": {"cell": {"a": 6.803, "b": 11.792, "c": 6.801, "beta": 109.43}, "sites": [["Ca", "2a", 0, 0, 0], ["Mg", "2d", 0, 0.5, 0.5], ["Mg", "4g", 0, 0.3321, 0], ["Mg", "4h", 0, 0.166, 0.5], ["Se", "4i", 0.259, 0, 0.7401], ["Se", "8j", 0.2409, 0.327, 0.7446]], "relaxed_in": "r²SCAN", "starting_structure": "a calculated one from the Alexandria database"}, "values": {"net_doping_per_cm3": [1e+18, 1e+19, 1e+20, 1e+21], "seebeck_coefficient_microvolt_per_K": {"300 K": [539, 343, 163, 51], "600 K": [639, 441, 249, 99], "900 K": [700, 502, 307, 138]}, "seebeck_coefficient_with_scattering_by_density_of_states_microvolt_per_K": {"300 K": [457, 267, 112, 18], "600 K": [568, 371, 184, 43], "900 K": [626, 428, 235, 71]}, "seebeck_coefficient_by_axis_microvolt_per_K": {"best conducting": {"300 K": [528, 334, 159, 51], "600 K": [635, 438, 247, 99], "900 K": [698, 501, 306, 139]}, "second": {"300 K": [546, 350, 166, 51], "600 K": [642, 444, 251, 98], "900 K": [700, 502, 307, 135]}, "third": {"300 K": [544, 347, 164, 51], "600 K": [640, 442, 250, 99], "900 K": [701, 503, 308, 139]}}, "conductivity_over_relaxation_time_1e18_per_ohm_m_s": {"300 K": [0.029, 0.29, 2.8, 24], "600 K": [0.027, 0.27, 2.6, 23], "900 K": [0.024, 0.24, 2.4, 21]}, "conductivity_over_relaxation_time_by_axis_1e18_per_ohm_m_s": {"best conducting": {"300 K": [0.032, 0.31, 2.9, 24], "600 K": [0.028, 0.28, 2.7, 23], "900 K": [0.025, 0.25, 2.5, 22]}, "second": {"300 K": [0.028, 0.28, 2.8, 24], "600 K": [0.027, 0.27, 2.6, 23], "900 K": [0.024, 0.24, 2.4, 21]}, "third": {"300 K": [0.027, 0.27, 2.7, 23], "600 K": [0.026, 0.26, 2.5, 22], "900 K": [0.024, 0.23, 2.3, 20]}}, "fermi_level_below_the_valence_band_top_eV": {"300 K": [-0.09, -0.03, 0.05, 0.23], "600 K": [-0.24, -0.12, 0.01, 0.21], "900 K": [-0.43, -0.25, -0.06, 0.18]}, "conductivity_mass_in_electron_masses": {"300 K": [0.98, 0.98, 1.0, 1.2], "600 K": [1.1, 1.1, 1.1, 1.2], "900 K": [1.2, 1.2, 1.2, 1.3]}, "seebeck_mass_in_electron_masses": {"300 K": [1.4, 1.4, 1.5, 1.7], "600 K": [1.5, 1.5, 1.6, 1.8], "900 K": [1.6, 1.7, 1.7, 1.8]}, "highest_power_factor_over_relaxation_time_1e10_W_per_m_K2_s": {"300 K": 7.7, "600 K": 22, "900 K": 40}, "doping_at_that_power_factor_per_cm3": {"300 K": 2e+20, "600 K": 6e+20, "900 K": 1e+21}, "seebeck_coefficient_at_that_power_factor_microvolt_per_K": {"300 K": 130, "600 K": 122, "900 K": 138}, "gap_of_these_bands_eV": 2.71}, "ground_state": {"method": "r²SCAN", "program": "dft", "energy_above_hull_meV_per_atom": 26, "magnetic_order": "none"}, "notes_on_the_results": {"notes": ["The bands have a gap of 2.71 eV, against a gap of 2.83 eV without spin–orbit coupling.", "Within 0.3 eV of their top, the valence bands have maxima at Γ (one valley) and at Γ (one valley, 0.02 eV lower).", "The highest power factor is sought among the dopings of 10¹⁷ to 10²¹ per cm³ that give the coefficient the carriers' own sign, and leave the Fermi level within 0.5 eV of the gap. At 900 K it is still rising at one of those limits."]}, "run_times": {"this_property": ["r²SCAN+SOC single point with band energies, 3 runs (12 atoms, 36 k-points): from 26 s (bands at 55 k-points) to 2.0 min (bands at 242 k-points) on 16 vCPUs (Intel Xeon), summing to 3.4 min.", "BoltzTraP2, band interpolation and Boltzmann transport (12 atoms, 9 bands, 351 irreducible k-points): 6 s on 4 vCPUs (Intel Xeon).", "BoltzTraP2, band interpolation and search for valleys (12 atoms, 9 bands, 351 irreducible k-points): 3 s on 4 vCPUs (Intel Xeon).", "Together these used 55 vCPU-minutes."]}}